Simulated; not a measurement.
{"material": "amorphous SiO₂/largely crystalline HfO₂ with an oxide layer of 75% Ga and 25% Ba", "family": "dipole layers between amorphous silica and largely crystalline hafnia", "design": {"dopant": "Ga", "codopant": "Ba", "share": 25}, "added_cations_1e14_per_cm2": {"Ba": 1.81, "Ga": 5.44}, "method": "Learned potentials made this structure. NEP89 quenched the two films, and PET-MAD relaxed them, and then, with every mass set to 25 u, melted the middle of the stack at 5000 K, held it at 3200 K for 4.5 ps, cooled it to 1400 K in 9 ps and then to 100 K, and relaxed it. r²SCAN at 500 eV (PAW, Γ point, dipole correction) then relaxed it for up to 12 steps, towards 0.12 eV/Å. Atoms tagged 0 stayed where the potentials put them, and those tagged 2 moved as one body. The undoped stacks' and crystalline oxides' values were calculated beforehand in the DFT code, with the same PAW files. A threshold shift is the vacuum step of a blank, which is the same stack with a layer of HfO₂, less this stack's.", "check_against_measurements": "This method missed its check: for six elements, differences between mean shifts were 0.32 V off, where 0.25 was allowed and predicting no change gives 0.44. That supports a large change's direction, and not its size. The other quantities are unchecked. No measured shift was compared for Ba. No measured shift was compared for Ga.", "limits": "There is no silicon channel, gate metal or fixed charge, and the layer was put at the interface by hand. The potentials have no explicit long-range electrostatics. PET-MAD's energies favour large dipoles more than r²SCAN's do, so it probably exaggerates differences between layers. The slab's free faces can set its gap. The melt's height is fixed by an assumed volume for each oxide, which the added thickness mostly repeats.", "note": "This is one small glass. Its step scatters from glass to glass by 0.6 to 1.2 V, depending on the layer, so only the mean of many is a prediction. A state's shares are as the DFT code divides it among the atoms, and another division would give other shares.", "zero_of_the_shifts": "The blank only adds HfO₂ to HfO₂, which should shift nothing, yet its vacuum step lies 0.26 ± 0.05 V from that of the stack with no layer, for an unknown cause. So the zero of these shifts is unsure by about that much, and those from the blank were mostly more negative than the measured ones.", "threshold_shift_of_all_cells_V": {"mean": -0.39, "standard_error": 0.079, "cells": 128, "mean_from_the_stack_with_no_layer": -0.126}, "r2SCAN": {"vacuum_step_hafnia_less_silica_eV": -1.779, "slab_gap_eV": 4.296, "highest_filled_state_shares": {"Si": 0.0, "O": 0.95, "Hf": 0.03, "Ga": 0.01, "Ba": 0.01}, "lowest_empty_state_shares": {"Si": 0.04, "O": 0.59, "Hf": 0.09, "Ga": 0.23, "Ba": 0.05}, "threshold_shift_V": -0.062, "largest_force_left_eV_per_angstrom": 0.074, "dopants": {"Ba": {"effective_coordination_number": 5.23, "oxygen_bond_angstrom": 2.692, "share_of_its_oxygens_on_Si": 0.45, "share_of_its_oxygens_on_Hf": 0.55}, "Ga": {"effective_coordination_number": 4.01, "oxygen_bond_angstrom": 1.867, "share_of_its_oxygens_on_Si": 0.43, "share_of_its_oxygens_on_Hf": 0.57}}, "Si_O_Si_bridges": 43, "oxygens_on_one_Si": 10, "O_O_bonds": 0}, "structure_from_the_learned_potentials": {"cell_angstrom": [10.5, 10.5, 29.0], "elements": "Si O O O O Si Si O O O Si O Si O O Si Si O Si Si O O O O O O O Si O O Si O O O O O O O Si O Si Si O O Si O Si O O O O Si O O O O Si O O O Si O O Si O O Si O O Si Si Si O O O O Hf O O Hf Hf O O O O O Hf O O O O O Hf O O O Hf O O O O O O Hf O O Hf Hf Hf O O O O O Hf O O Hf Hf Hf O O Hf O O Hf O O O O Hf Hf O O Hf O Hf O Hf Hf O Hf Hf O O Ga Ba Ba O O O O O O O Ga O Ga O O Ga Ga Ga", "tags": "1111101001001000110101010100110100111100100110101001001000011110010110111121112112111211121211222122111121221212211111122222212121221122221222221111111111111111111", "positions_angstrom": [[6.018, 3.345, 11.949], [6.826, 9.662, 12.713], [3.131, 8.76, 11.038], [7.201, 0.738, 10.534], [6.133, 4.634, 12.879], [1.683, 9.349, 6.047], [9.137, 6.837, 9.782], [3.358, 4.165, 8.643], [4.925, 0.256, 5.805], [0.878, 7.651, 11.325], [9.61, 0.079, 6.232], [5.833, 0.377, 8.272], [1.716, 2.237, 13.454], [0.012, 7.313, 8.924], [5.95, 8.423, 5.475], [5.747, 9.278, 8.541], [7.894, 2.186, 10.164], [2.432, 3.315, 14.419], [7.364, 8.308, 6.319], [3.796, 1.746, 11.359], [2.105, 6.207, 7.89], [9.693, 5.759, 10.886], [8.967, 1.576, 6.053], [8.539, 4.1, 13.548], [4.511, 8.769, 7.596], [5.46, 8.782, 10.014], [7.072, 8.589, 7.903], [4.584, 9.181, 6.002], [8.982, 2.384, 11.404], [0.265, 2.854, 13.184], [1.116, 0.447, 8.352], [2.387, 1.762, 12.102], [8.209, 4.13, 6.744], [3.106, 8.949, 5.324], [7.776, 6.72, 13.269], [0.894, 5.526, 12.975], [6.538, 1.963, 12.736], [4.747, 0.512, 11.819], [8.014, 2.541, 6.976], [8.266, 6.064, 8.644], [1.156, 9.804, 13.936], [0.682, 6.831, 7.519], [0.907, 7.991, 6.44], [10.208, 9.459, 14.551], [6.398, 0.489, 11.921], [1.533, 2.036, 8.337], [9.15, 2.644, 13.044], [8.243, 2.182, 8.547], [1.667, 5.214, 10.43], [2.145, 10.183, 7.359], [6.48, 2.259, 6.568], [1.552, 9.105, 11.039], [10.131, 0.107, 7.789], [10.202, 5.732, 6.863], [4.447, 3.18, 11.695], [7.892, 6.78, 6.15], [8.597, 5.654, 7.094], [3.987, 2.076, 7.377], [8.492, 9.428, 5.912], [8.24, 7.909, 10.578], [0.687, 6.022, 11.481], [3.838, 6.509, 9.821], [6.796, 3.364, 10.515], [5.31, 1.259, 7.009], [0.48, 10.253, 5.353], [3.563, 1.671, 9.802], [3.064, 2.584, 8.575], [1.208, 10.12, 9.792], [5.292, 7.299, 11.963], [2.675, 5.5, 9.21], [4.372, 7.757, 10.728], [7.357, 5.227, 13.74], [5.51, 5.309, 17.973], [5.547, 10.46, 18.05], [2.042, 9.303, 21.862], [3.852, 7.895, 19.289], [7.367, 9.395, 18.184], [6.267, 7.674, 17.456], [9.04, 9.303, 21.861], [2.579, 7.544, 15.949], [1.993, 6.731, 19.463], [3.792, 8.977, 23.675], [1.564, 7.839, 17.721], [0.228, 5.464, 19.909], [0.325, 0.261, 20.045], [2.038, 1.33, 21.661], [0.092, 4.231, 18.083], [7.27, 7.982, 19.76], [0.324, 8.008, 19.883], [5.541, 4.051, 21.861], [3.761, 2.72, 19.856], [9.042, 4.055, 21.864], [5.596, 6.815, 19.484], [7.222, 0.191, 19.996], [3.791, 1.284, 23.615], [0.29, 6.536, 23.625], [3.793, 10.416, 22.144], [1.041, 6.243, 15.576], [7.292, 6.535, 23.62], [2.042, 4.055, 21.859], [9.156, 8.167, 17.937], [9.01, 0.084, 18.344], [3.872, 0.186, 20.016], [5.569, 1.43, 19.558], [0.294, 3.725, 23.674], [2.052, 5.116, 18.135], [5.541, 7.83, 23.251], [0.29, 10.418, 22.145], [7.254, 4.035, 18.454], [7.29, 3.725, 23.676], [0.429, 2.703, 19.386], [0.29, 8.978, 23.674], [9.039, 1.331, 21.664], [5.586, 2.84, 17.991], [3.807, 4.014, 18.384], [4.028, 6.238, 15.731], [2.556, 2.433, 17.592], [9.063, 1.602, 19.578], [9.065, 6.861, 19.54], [9.04, 7.831, 23.251], [9.042, 6.582, 21.667], [3.793, 6.535, 23.623], [5.541, 2.579, 23.25], [5.539, 1.33, 21.664], [0.291, 1.285, 23.617], [2.116, 1.449, 19.535], [7.289, 8.976, 23.675], [7.737, 9.905, 16.115], [5.539, 6.578, 21.667], [8.942, 5.464, 17.976], [9.041, 2.58, 23.25], [2.04, 7.832, 23.254], [7.276, 2.709, 19.927], [7.26, 5.423, 19.973], [0.292, 5.17, 22.152], [5.542, 9.301, 21.859], [3.792, 5.168, 22.149], [7.292, 1.284, 23.621], [0.287, 9.461, 18.41], [7.292, 5.167, 22.149], [2.04, 6.582, 21.67], [2.041, 2.58, 23.247], [7.292, 10.418, 22.147], [3.791, 3.726, 23.674], [3.841, 5.439, 19.966], [5.7, 6.317, 16.33], [5.382, 10.416, 15.196], [9.169, 7.242, 15.524], [8.788, 1.486, 14.105], [8.869, 2.932, 17.97], [3.832, 9.025, 16.563], [0.436, 3.622, 16.121], [2.271, 8.765, 14.393], [1.648, 0.896, 14.452], [1.109, 9.976, 12.342], [1.326, 1.969, 16.273], [6.997, 5.406, 15.35], [7.047, 7.885, 11.969], [2.125, 10.371, 18.273], [0.149, 0.619, 16.622], [9.21, 0.298, 15.435], [1.186, 4.723, 14.613], [3.835, 9.53, 18.334]]}, "structure_after_r2SCAN": {"cell_angstrom": [10.5, 10.5, 29.0], "elements": "Si O O O O Si Si O O O Si O Si O O Si Si O Si Si O O O O O O O Si O O Si O O O O O O O Si O Si Si O O Si O Si O O O O Si O O O O Si O O O Si O O Si O O Si O O Si Si Si O O O O Hf O O Hf Hf O O O O O Hf O O O O O Hf O O O Hf O O O O O O Hf O O Hf Hf Hf O O O O O Hf O O Hf Hf Hf O O Hf O O Hf O O O O Hf Hf O O Hf O Hf O Hf Hf O Hf Hf O O Ga Ba Ba O O O O O O O Ga O Ga O O Ga Ga Ga", "tags": "1111101001001000110101010100110100111100100110101001001000011110010110111121112112111211121211222122111121221212211111122222212121221122221222221111111111111111111", "positions_angstrom": [[6.157, 3.337, 12.014], [6.911, 9.652, 12.685], [3.166, 8.752, 11.004], [7.3, 0.754, 10.522], [6.266, 4.583, 13.008], [1.683, 9.349, 6.047], [9.133, 6.854, 9.765], [3.358, 4.165, 8.643], [4.925, 0.256, 5.805], [0.873, 7.719, 11.314], [9.61, 0.079, 6.232], [5.833, 0.377, 8.272], [1.942, 2.382, 13.295], [0.012, 7.313, 8.924], [5.95, 8.423, 5.475], [5.747, 9.278, 8.541], [7.996, 2.198, 10.163], [2.73, 3.487, 14.173], [7.364, 8.308, 6.319], [3.94, 1.761, 11.282], [2.105, 6.207, 7.89], [9.698, 5.793, 10.879], [8.967, 1.576, 6.053], [8.728, 4.128, 13.413], [4.511, 8.769, 7.596], [5.491, 8.766, 10.012], [7.072, 8.589, 7.903], [4.584, 9.181, 6.002], [9.162, 2.37, 11.324], [0.478, 2.945, 13.064], [1.116, 0.447, 8.352], [2.491, 1.826, 11.927], [8.209, 4.13, 6.744], [3.106, 8.949, 5.324], [7.867, 6.748, 13.225], [0.861, 5.654, 12.974], [6.642, 1.918, 12.759], [4.851, 0.511, 11.755], [8.014, 2.541, 6.976], [8.266, 6.064, 8.644], [1.536, 9.967, 13.877], [0.682, 6.831, 7.519], [0.907, 7.991, 6.44], [10.685, 9.604, 14.675], [6.49, 0.474, 11.886], [1.533, 2.036, 8.337], [9.383, 2.699, 12.934], [8.243, 2.182, 8.547], [1.674, 5.247, 10.445], [2.145, 10.183, 7.359], [6.48, 2.259, 6.568], [1.602, 9.143, 11.019], [10.131, 0.107, 7.789], [10.202, 5.732, 6.863], [4.599, 3.175, 11.687], [7.892, 6.78, 6.15], [8.597, 5.654, 7.094], [3.987, 2.076, 7.377], [8.492, 9.428, 5.912], [8.246, 7.934, 10.552], [0.688, 6.093, 11.454], [3.854, 6.497, 9.809], [6.954, 3.396, 10.596], [5.31, 1.259, 7.009], [0.48, 10.253, 5.353], [3.681, 1.672, 9.738], [3.064, 2.584, 8.575], [1.224, 10.138, 9.78], [5.321, 7.264, 11.945], [2.675, 5.5, 9.21], [4.399, 7.737, 10.714], [7.567, 5.236, 13.718], [5.978, 5.548, 17.825], [6.033, 10.696, 17.872], [2.554, 9.591, 21.643], [4.364, 8.156, 19.104], [7.856, 9.632, 18.019], [6.78, 7.877, 17.305], [9.553, 9.591, 21.641], [3.088, 7.77, 15.753], [2.509, 6.993, 19.257], [4.305, 9.264, 23.455], [2.094, 8.081, 17.53], [0.73, 5.734, 19.701], [0.848, 0.526, 19.819], [2.55, 1.618, 21.441], [0.596, 4.494, 17.921], [7.784, 8.242, 19.591], [0.828, 8.274, 19.678], [6.053, 4.339, 21.641], [4.264, 2.974, 19.639], [9.554, 4.342, 21.644], [6.108, 7.066, 19.297], [7.715, 0.466, 19.793], [4.303, 1.572, 23.395], [0.802, 6.824, 23.406], [4.305, 10.703, 21.925], [1.545, 6.479, 15.432], [7.804, 6.822, 23.401], [2.555, 4.342, 21.64], [9.664, 8.402, 17.709], [9.499, 0.3, 18.187], [4.362, 0.447, 19.801], [6.069, 1.701, 19.34], [0.806, 4.013, 23.454], [2.553, 5.364, 17.945], [6.053, 8.118, 23.031], [0.803, 10.705, 21.926], [7.755, 4.291, 18.211], [7.802, 4.013, 23.456], [0.939, 2.967, 19.201], [0.803, 9.266, 23.454], [9.551, 1.619, 21.444], [6.084, 3.076, 17.753], [4.303, 4.275, 18.184], [4.495, 6.411, 15.574], [3.056, 2.692, 17.367], [9.568, 1.861, 19.36], [9.567, 7.123, 19.319], [9.553, 8.119, 23.032], [9.555, 6.87, 21.447], [4.305, 6.822, 23.403], [6.053, 2.867, 23.031], [6.051, 1.618, 21.445], [0.803, 1.572, 23.398], [2.621, 1.698, 19.313], [7.802, 9.264, 23.456], [8.158, 10.131, 16.004], [6.051, 6.866, 21.448], [9.454, 5.718, 17.76], [9.554, 2.867, 23.03], [2.553, 8.12, 23.035], [7.773, 2.976, 19.689], [7.776, 5.68, 19.746], [0.804, 5.457, 21.932], [6.054, 9.589, 21.639], [4.304, 5.456, 21.93], [7.804, 1.571, 23.402], [0.791, 9.699, 18.198], [7.804, 5.454, 21.929], [2.552, 6.87, 21.45], [2.554, 2.867, 23.027], [7.805, 10.705, 21.928], [4.303, 4.013, 23.455], [4.335, 5.703, 19.769], [6.152, 6.542, 16.196], [5.882, 10.83, 15.139], [9.59, 7.337, 15.306], [9.046, 1.547, 14.01], [9.383, 3.185, 17.772], [4.354, 9.23, 16.365], [0.879, 3.877, 15.961], [2.728, 8.97, 14.198], [2.003, 1.068, 14.322], [1.229, 10.057, 12.31], [1.789, 2.234, 16.099], [7.396, 5.429, 15.354], [7.064, 7.879, 11.945], [2.634, 10.622, 18.035], [0.58, 0.96, 16.532], [9.646, 0.508, 15.394], [1.573, 4.941, 14.499], [4.328, 9.766, 18.128]]}, "run_times": ["melt and quench of 2 cells with the learned potential PET-MAD, 64 runs (163 atoms): 2,168 to 7,586 s each on 4 vCPUs (AMD EPYC, Intel Xeon).", "r²SCAN relaxation, 128 runs (163 atoms): 116 to 710 s each on 16 vCPUs (AMD EPYC, Intel Xeon).", "HSE06 single point, 4 runs (163 atoms): 454 to 679 s each on 16 vCPUs (AMD EPYC)."]}